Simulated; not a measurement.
{"film": "amorphous In–Ga–Zn oxide (In:Ga:Zn = 1:3:2)", "defect": "an oxygen vacancy", "method": "Plane-wave PAW DFT in VASP 6.6.1, with the potentials In_d, Ga_d_GW, Zn, O and H, at 450 eV, in a periodic amorphous cell of about 72 metal atoms, made self-consistent at the one k-point (¼, ¼, ¼). Each run begins with a rough one in PBEsol, which in a charged cell gives a BRMIX warning, as it starts from neutral atoms. Every run is a single point at a structure that r²SCAN relaxed in our DFT code, in a cell that a learned potential had quenched. A defect's structure is a minimum from a search about one site. It needn't be the lowest there, nor its charge the stable one. The cell has one defect for about 100 O, and a uniform background cancels any charge. Its O are matched to the perfect film's by the least movement, which also names any vacant site, and a distance from the defect is from the nearest of that site and its H. r²SCAN and LAK are meta-GGAs, and HSE06 is a screened hybrid. A shift is a core electron's binding energy, as XPS sees it, less its element's mean in the perfect cell. An initial-state shift has no hole, and is that of the depth of r²SCAN's 1s level, for the metals too. A shift with the hole comes from the cost in total energy of taking an electron from one atom's O 1s, In 3d, Ga 2p or Zn 2p shell and out of the cell, while the valence electrons relax, without spin, and the atoms and the other core electrons are held. That cost less the 1s level's depth is set against its mean over eight O, or two atoms of that metal, drawn at random from the perfect cell, and the difference is added to the initial-state shift. A defect's cell is aligned with the perfect one on the levels of the half of the atoms that lie furthest from the defect. The atoms described are any hydroxyl's O, the nearest metal to any H on metal and, where electrons are trapped, the nearby metal or pair of metals whose spheres gain most s electrons in r²SCAN. Beside an H, those must also match the metals that hold the electrons in our DFT code. If that leaves no O or no metal, the most changed one is added, which is that within 4 Å whose 1s level the defect moves most, up or down. In, Ga and Zn count as bonded to O within 2.65, 2.35 and 2.5 Å, and to H within 2.45, 2.2 and 2.25, and H to O within 1.3.", "film's_making": "The film is modelled by 8 cubic, periodic and stoichiometric cells of 168 atoms, with no surface and no hydrogen of their own. A learned potential cooled each from a melt, at 10 K/ps from 1,900 to 700 K, at no pressure. r²SCAN relaxed the cells to zero pressure, though a cube keeps a shear stress of about 1 GPa, and aged them: it put a vacancy (neutral, and +2) or a proton at each O, or a hydride beside each metal atom, relaxed, undid that and relaxed again, and kept any form that was over 0.04 eV lower with no O–O or metal–metal bond. A wider search can still find lower ones. A sputtered or ALD film isn't made so, and its structure may differ.", "known_errors": "An initial-state shift can have the wrong sign beside a defect: in our first 450 or so defects, r²SCAN's hole added 0.4 to 1.0 eV at a hydroxyl, and took 0.3 to 1.0 eV from a metal with trapped electrons, 0.2 ± 0.1 from a hydride's metal and 0.1 ± 0.2 from an O beside a vacancy. Beside a charged defect that was alone, with no free carriers, the shifts would be roughly 0.2 eV higher for each positive charge and lower for each negative one, which can be 100% of them, and that isn't added. The few drawn atoms leave the zero of the shifts with a hole unsure by about 0.04 eV, or 8% of a shift of 0.5 eV. In five defects' cells, a cutoff of 600 eV or four k-points moved r²SCAN's shifts by at most 0.01 eV, or 2% of their mean size. Between gases, such shifts were within about 5% of those of PySCF with all electrons, though each metal had only two or three gases. No larger cell was tried, and no second code has repeated a film.", "lab_check": "Against hydroxyls' measured O 1s shifts in eight crystalline hydroxides and oxyhydroxides, r²SCAN's were 14% (0.16 eV) off on average, mostly too small, which passes our bar of 25%. LAK's and HSE06's were 12% off. In amorphous InGaZnO₄, ZnGa₂O₄ and ZnAl₂O₄, seven separations of O 1s from a metal's line, less the same in that metal's own oxide, were 92% (0.23 eV) off in r²SCAN, which misses that bar, though the sources themselves scatter by 0.1 to 0.3 eV. The shifts of metal–metal bonds in GaSe and InSe had the right sign and were 33% too small, but are too few for a test. No shift at a vacancy or a hydride was checked.", "series": "XPS shifts: oxygen vacancies in amorphous In–Ga–Zn oxide (In:Ga:Zn = 1:3:2)", "cell": {"name": "cell 3, site 119", "atoms_with_no_defect": "In12 Ga36 Zn24 O96", "side_Å": 12.78, "film's_density_g/cm³": 5.48}, "charge": "+2", "metals_about_the_vacant_site_in_the_perfect_film": "InGaZn", "atoms_within_4_Å_of_the_defect_or_described_below,_by_their_numbers_in_this_cell,_xyz_in_Å": "the vacant site: 0.00 0.00 0.00; O 107: -2.24 -0.14 -0.34; Zn 69: -1.05 -0.97 -1.92; In 7: -1.76 1.68 0.70; Ga 46: 2.23 -1.21 1.15; O 113: 1.17 -2.66 0.64; O 142: 1.22 -0.74 2.69; O 145: -0.20 2.99 0.55; O 132: -1.02 1.28 2.60; Zn 66: -0.69 -0.65 2.95; O 127: 2.05 1.51 -1.84; O 162: 0.65 -1.08 -2.90; O 150: 2.89 -1.20 -0.68; Zn 57: 0.81 2.93 -1.16; O 137: 3.05 0.60 1.09; Ga 14: -2.75 -1.77 0.48; O 134: -1.79 0.61 -2.80; O 136: -1.67 -2.83 -0.87; Ga 44: 3.24 0.64 -0.81; O 146: -1.91 -1.92 2.10; Zn 52: 1.36 0.71 -3.48; O 165: -2.64 2.49 -1.25; Zn 56: 2.26 -2.04 -2.36; Ga 38: -3.36 0.80 -1.73", "atoms": [{"line": "O 1s of atom 137", "is": "the most changed O within 4 Å", "neighbours_(and_how_many_O_each_metal_has)": "Ga at 1.88 Å (4 O), Ga at 1.90 Å (4 O), Ga at 1.99 Å (5 O)", "from_the_defect_Å": 3.3, "in_the_perfect_film": "Ga at 1.83 Å (4 O), Ga at 1.84 Å (4 O)", "moved_from_there_Å": 0.46, "initial-state_shift_in_r²SCAN_eV": 0.29, "of_which_the_change_from_the_perfect_film_eV": 0.72, "shift_with_the_hole_eV": {"r²SCAN": 0.42, "LAK": 0.42, "HSE06": 0.45}}, {"line": "Zn 2p of atom 57", "is": "the most changed metal within 4 Å", "neighbours": "O at 1.92, 1.95, 1.98 and 2.01 Å; nearest metal Ga at 3.01 Å", "from_the_defect_Å": 3.26, "in_the_perfect_film": "O at 1.94, 1.96, 2.01 and 2.05 Å; nearest metal Ga at 3.01 Å", "moved_from_there_Å": 0.23, "initial-state_shift_in_r²SCAN_eV": -0.49, "of_which_the_change_from_the_perfect_film_eV": -0.38, "shift_with_the_hole_eV": {"r²SCAN": -0.55, "LAK": -0.59, "HSE06": -0.57}}], "other_atoms_within_4_Å": {"columns": "the atom (and its neighbours), its distance from the defect in Å, its initial-state shift in r²SCAN, and the change in that from the perfect film, in eV", "rows": ["O 107 (InGa2Zn, was InGa2) 2.27 0.89 0.62", "Zn 69 (5 O, was 3 O) 2.40 0.38 -0.28", "In 7 (5 O, was 6 O) 2.53 0.14 0.09", "Ga 46 (5 O, was 4 O) 2.78 0.50 0.31", "O 113 (In2Ga) 2.98 -0.54 -0.06", "O 142 (InGaZn2) 3.05 0.30 -0.15", "O 145 (InGaZn) 3.05 -0.06 0.01", "O 132 (InGaZn, was InGa2Zn) 3.07 -0.11 -0.20", "Zn 66 (5 O) 3.10 -0.08 -0.02", "O 127 (GaZn2) 3.14 -0.04 -0.32", "O 162 (GaZn3) 3.16 0.07 -0.06", "O 150 (Ga2Zn2) 3.20 0.34 -0.26", "Ga 14 (5 O, was 4 O) 3.31 0.27 0.11", "O 134 (Ga2Zn) 3.38 -0.66 -0.39", "O 136 (InGa2Zn, was In2Ga2) 3.39 0.60 0.18", "Ga 44 (4 O) 3.40 -0.10 -0.05", "O 146 (GaZn3, was GaZn2) 3.43 0.15 0.34", "Zn 52 (4 O) 3.80 -0.28 -0.32", "O 165 (In2GaZn) 3.84 0.24 0.11", "Zn 56 (4 O) 3.85 0.30 0.07", "Ga 38 (5 O) 3.86 0.14 0.17"]}, "initial-state_shifts_in_r²SCAN_of_the_cell's_95_O": {"mean_change_from_the_perfect_film_of_the_13_within_4_Å_eV": 0.04, "greatest_eV": {"here": 0.92, "at_the_same_sites_in_the_perfect_film": 0.83}, "number_over_+0.8_eV": {"here": 3, "at_the_same_sites_in_the_perfect_film": 1}}, "rough_addition_to_the_shifts_beside_the_defect_if_it_were_alone,_with_no_background_or_free_carriers,_as_a_point_charge_in_the_film's_calculated_static_permittivity_eV": 0.46, "mean_seconds_for_one_hole_on_16_vCPUs,_with_the_last_two_starting_from_r²SCAN's_orbitals": {"the start in PBEsol": 198, "r²SCAN": 394, "LAK": 395, "HSE06": 2464}, "run_times": ["r²SCAN ground state, with core levels and field gradients, in VASP, 2 runs (167 to 168 atoms): 596 to 757 s each on 16 vCPUs (AMD EPYC, Intel Xeon).", "single points with a core hole in r²SCAN, then LAK, then HSE06, in VASP, 2 runs (167 atoms): 3,410 to 3,494 s each on 16 vCPUs (AMD EPYC, Intel Xeon).", "LAK ground state, with core levels and field gradients, in VASP (167 atoms): 781 s on 16 vCPUs (AMD EPYC).", "HSE06 ground state, with core levels and field gradients, in VASP (167 atoms): 3,826 s on 16 vCPUs (AMD EPYC)."]}